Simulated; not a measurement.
{"formula": "MgCd2Se2S", "space_group": "Cmc2_1", "property": "vacancy", "of": {"defect": "Cd vacancy", "charge": 0}, "method": {"name": "r²SCAN+rVV10 supercell, relaxed in a fixed cell", "program": "dft", "known_error": "In 25 pure metals the vacancy's energy was 0.3 eV from the measured one on average and up to 1.1 eV off, and five vacancies other than O's in compounds with a gap were 0.2 to 1.1 eV too low; no alloy or metallic compound was checked, and of magnetic compounds only two oxides, whose O vacancies were 0.3 and 0.9 eV too high."}, "notes": ["It is in a supercell of 72 atoms that repeats every 12.7 Å.", "In the compound the chemical potential of Cd is at most its element's, and wherever it is lower, the vacancy costs less by as much.", "Only the neutral defect was calculated, though in a crystal with a gap a charged one may cost less.", "The remaining notes are on the crystal's structure and ground state.", "The gap in r²SCAN+rVV10 is typically 20 to 30% too narrow, by our tests."], "caution": "Some of these results are doubtful; see the notes after them.", "values": {"formation_energy_with_its_atom_put_in_its_element_eV": 4.11, "element_as": "hcp Cd (space group P6_3/mmc)", "change_of_net_moment_muB": 0.0}, "structure": {"cell": {"a": 12.679, "b": 7.286, "c": 6.844}, "sites": [["Mg", "4a", 0, 0.153, 0], ["Cd", "8b", 0.1608, 0.3266, 0.4818], ["Se", "8b", 0.1607, 0.327, 0.869], ["S", "4a", 0, 0.1538, 0.3571]], "relaxed_in": "r²SCAN+rVV10", "starting_structure": "a calculated one from the Alexandria database"}, "ground_state": {"method": "r²SCAN+rVV10", "program": "dft", "energy_above_hull_meV_per_atom": 42, "magnetic_order": "none"}, "notes_on_the_results": {"notes": ["With no atom moved, it would take 4.62 eV in a run without spin, and perhaps far less with spin.", "Relaxing moves the nearest atoms: 1 S by 0.04 Å outwards; 3 Se by 0.18 to 0.96 Å inwards. The distances that shorten by 0.4 Å or more, to under 3.6 Å, are 1 Se–Se from 4.25 to 2.43 Å, 1 Cd–Se from 4.19 to 3.22 Å and 1 Se–Se from 4.29 to 3.58 Å. One further Cd atom moves by 0.8 Å.", "The crystal's gap in r²SCAN+rVV10 is 1.96 eV, and the vacancy leaves no level deep in it, and no free electrons or holes. Its empty levels lie down to about 0.3 eV under the conduction band, and its filled levels lie up to about 0.2 eV above the valence band.", "A learned potential (PET-OMat) gave DFT its first guess, and found no other low minimum by pushing the atoms around this vacancy. Four further starting structures for DFT had a new bond between two of the vacancy's anions. One of those gave the lowest form. Also relaxed: the same site from a starting structure with bonded anions, 0.02 eV higher (its largest move is Se's 1.03 Å and its shortest new contact is Se–Se at 2.41 Å); the same site from a starting structure with bonded anions, 0.06 eV higher (its largest move is Se's 1.26 Å and its shortest new contact is Se–Se at 2.44 Å); the same site from its first guess, 0.20 eV higher (its largest move is Se's 0.26 Å); the same site from a starting structure with bonded anions, 0.35 eV higher."]}, "run_times": {"this_property": ["The learned potential PET-OMat, relaxations of a supercell with a vacancy (71 atoms, 1 defect position): 30 s on 16 vCPUs (AMD EPYC).", "r²SCAN+rVV10 relaxation in a fixed cell, 7 runs (4 k-points): from 59 s (71 atoms, 5 steps) to 2.4 min (71 atoms, 12 steps) on 16 vCPUs, summing to 12 min.", "r²SCAN+rVV10 single point, 17 runs (71 atoms): from 28 s to 3.4 min (both of those: 4 k-points, spin-polarised) on 16 vCPUs, summing to 29 min.", "r²SCAN+rVV10 single point, 2 runs (12 atoms): 6 s (24 k-points) and 16 s (96 k-points) on 4 vCPUs (AMD EPYC 9R45).", "Together these used 11 vCPU-hours.", "Its runs, timed or not, include those on the perfect crystal, but not any shared ones behind its element's energy."]}}